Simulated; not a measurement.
{"formula": "BaAg2GeSe2S2", "space_group": "C2", "property": "spin–orbit splittings at the band edges", "method": {"name": "r²SCAN with spin–orbit coupling", "program": "dft", "known_error": "In our tests on 11 semiconductors with no atom heavier than tellurium, r²SCAN's split-off energies were typically 5% under the measured ones (in Carrier and Wei, arXiv:cond-mat/0403409), while its gaps are usually too narrow, and its spin splittings have had only one test against measurement (Sakano et al., arXiv:1205.3005)."}, "notes": ["The bands, and so the gap, were made self-consistent with spin–orbit coupling, with no atom moved.", "Coordinates of k are in the reciprocal axes of the conventional cell.", "The remaining notes are on the crystal's structure and ground state.", "r²SCAN+rVV10 puts Cu's and Ag's filled d levels too high, so such a compound's gap is typically 0.6 to 1.1 eV too narrow, and can close."], "caution": "Some of these results are doubtful; see the notes after them.", "structure": {"cell": {"a": 9.76, "b": 8.09, "c": 6.895, "beta": 133.08}, "sites": [["Ag", "2a", 0, 0, 0], ["Ag", "2a", 0, 0.3772, 0], ["Ba", "2b", 0, 0.7031, 0.5], ["Ge", "2b", 0, 0.212, 0.5], ["Se", "4c", 0.1964, 0.0455, 0.8846], ["S", "4c", 0.1829, 0.3656, 0.489]], "relaxed_in": "r²SCAN+rVV10", "starting_structure": "a calculated one from the Open Quantum Materials Database"}, "values": {"r²SCAN_gap_without_the_coupling_eV": 0.78, "r²SCAN_gap_with_the_coupling_eV": 0.78, "valence_top_at": "zone-boundary point k = (0, 1, 0)", "conduction_bottom_at": "zone-boundary point k = (0, 1, 0)", "valence_spin_splitting_meV": 0, "valence_spin_splitting_coefficient_α_eV_Å": "under 0.05", "conduction_spin_splitting_meV": 0, "conduction_spin_splitting_coefficient_α_eV_Å": 0.1}, "ground_state": {"method": "r²SCAN+rVV10", "program": "dft", "energy_above_hull_meV_per_atom": 4, "magnetic_order": "none"}, "notes_on_the_results": {"notes": ["r²SCAN's gap with the coupling, 0.78 eV, is well under HSE06's with spin–orbit coupling, 1.33, which can make the spin splittings many times too large.", "Without the coupling, neither edge is a threefold level that lies clear of the other bands, so no split-off energy is given.", "Spins at the valence edge: the band's two branches lie within 1 meV of each other. Near the zone-boundary point k = (0, 1, 0) they have no splitting that is linear in k, or one with a coefficient under 0.05 eV Å. The fit gives about 0.036, which is too small to be resolved here.", "Spins at the conduction edge: the band's two branches lie within 1 meV of each other. Near the zone-boundary point k = (0, 1, 0) they part by 2αk, with a linear coefficient α of 0.10 eV Å along [1 0 2] and next to nothing across it. The spins keep mostly to one axis, roughly along [1 0 0]. Their component along it makes up 99% of their squared length, with each direction of k weighted by its splitting squared. Rashba's pattern makes up 45% of the spins' squared length, with the same weights."]}, "run_times": {"this_property": ["r²SCAN single point, 2 runs (8 atoms): 13 s (60 k-points) and 22 s (192 k-points) on 4 vCPUs (AMD EPYC).", "r²SCAN single point with band energies (8 atoms, 5×5×5 k-mesh, bands at 168 k-points): 13 s on 16 vCPUs (AMD EPYC).", "r²SCAN single point with band energies (8 atoms, 5×5×5 k-mesh, bands at 10 k-points): 19 s on 4 vCPUs (AMD EPYC).", "r²SCAN+SOC single point with band energies (8 atoms, 72 k-points, with a search for the band edges over many further k-points): 39 s on 16 vCPUs (AMD EPYC).", "Together these used 17 vCPU-minutes."]}}